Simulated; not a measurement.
{"formula": "Cu2MgSiTeSe3", "space_group": "Cm", "property": "electronic permittivity and Born charges", "method": {"name": "HSE06 perturbation theory, with the ions held, on the structure from r²SCAN", "program": "dft", "known_error": "In our tests of HSE06 on 19 crystals without moments, the electronic permittivity was typically 2% from the measured one, and at worst 35% too low."}, "notes": ["Those differ slightly, which adds to the error of any difference between the runs, and can by itself fail a check.", "The indices and the reflectance, at normal incidence, hold well below the gap and above the vibrations, and the polarisability is by Clausius and Mossotti's relation. A single permittivity is a mean over directions, and the single index and the reflectance follow from the mean electronic permittivity. The principal indices are listed lowest first, and the birefringence is their spread.", "Tensors have x along a and y in the plane of a and b, and a Born tensor is that of the atom at its site's listed position, with a row for each direction of the field. An element's sites are numbered in the structure's order.", "The structure's stability wasn't tested in HSE06.", "The values leave out spin–orbit coupling.", "The remaining notes are on the crystal's structure and ground state.", "r²SCAN puts Cu's and Ag's filled d levels too high, so such a compound's gap is typically 0.6 to 1.1 eV too narrow, and can close."], "caution": "Some of these results are doubtful; see the notes after them.", "structure": {"cell": {"a": 8.221, "b": 8.182, "c": 6.846, "beta": 125.95}, "sites": [["Cu", "4b", 0, 0.2374, 0], ["Mg", "2a", 0.4959, 0, 0.4671], ["Si", "2a", 0.9797, 0, 0.4823], ["Te", "2a", 0.3571, 0, 0.7535], ["Se", "2a", 0.885, 0, 0.7397], ["Se", "4b", 0.3611, 0.2746, 0.2292]], "relaxed_in": "r²SCAN", "starting_structure": "a calculated one from the Open Quantum Materials Database"}, "values": {"electronic_permittivity": 6.84, "refractive_index": 2.61, "principal_refractive_indices": [2.563, 2.593, 2.687], "birefringence": 0.124, "reflectance_below_the_gap": 0.2, "electronic_polarisability_Å3_per_formula_unit": 29.4, "electronic_permittivity_tensor": [[6.73, 0, 0.06], [0, 6.57, 0], [0.06, 0, 7.21]], "born_charges_e": [{"site": "Cu", "mean": 0.84, "tensor": [[0.9, 0.07, -0.02], [-0.03, 0.81, 0.07], [0.03, 0.02, 0.82]]}, {"site": "Mg", "mean": 2.17, "tensor": [[2.37, 0, -0.05], [0, 2.42, 0], [-0.11, 0, 1.72]]}, {"site": "Si", "mean": 2.55, "tensor": [[2.32, 0, -0.01], [0, 2.4, 0], [0.08, 0, 2.93]]}, {"site": "Te", "mean": -1.25, "tensor": [[-1.7, 0, 0.13], [0, -0.79, 0], [-0.12, 0, -1.26]]}, {"site": "Se1", "mean": -1.72, "tensor": [[-2.19, 0, 0.16], [0, -1.21, 0], [0.33, 0, -1.76]]}, {"site": "Se2", "mean": -1.72, "tensor": [[-1.3, -0.06, -0.09], [-0.03, -2.22, -0.12], [-0.12, -0.38, -1.63]]}]}, "ground_state": {"method": "r²SCAN", "program": "dft", "energy_above_hull_meV_per_atom": 49, "magnetic_order": "none"}, "notes_on_the_results": {"notes": ["The field's first k-mesh was too coarse, so HSE06's response is from a finer one.", "Where the gap without exact exchange is narrow or closed, as it is here, HSE06's electronic permittivity can be far off."]}, "run_times": {"this_property": ["HSE06 single point (8 atoms, 48 k-points): 31 s on 16 vCPUs (AMD EPYC).", "HSE06 DFPT permittivity and Born charges with their ground state (8 atoms, 48 k-points): 18 min on 16 vCPUs (AMD EPYC).", "HSE06 DFPT permittivity and Born charges with their ground state (8 atoms, 180 k-points, 6×6×6 k-mesh for the field's response in a reduced basis, 10×10×10 k-mesh for the sum of the electric susceptibility, 2×2×2 k-mesh for the exact exchange in that response): 24 min on 32 vCPUs (AMD EPYC).", "r²SCAN DFPT permittivity and Born charges with their ground state (8 atoms, 48 k-points): 78 s on 16 vCPUs (AMD EPYC).", "r²SCAN DFPT permittivity and Born charges with their ground state (8 atoms, 128 k-points, 432-point k-mesh for the density and further k-points of its own for the field's response): 2.2 min on 16 vCPUs (Intel Xeon).", "Together these used 19 vCPU-hours."]}}